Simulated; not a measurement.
{"formula": "Ta6MoFe", "space_group": "I4/mmm", "property": "Bader charges", "method": {"name": "r²SCAN, with Bader's analysis of the density", "program": "our DFT code", "known_error": "In our tests on over 100 crystals, our DFT code's and VASP's mean charges of an element differed by 0.01 e in the median, and by about 0.3 e at most, in perchlorates, where our DFT code's match a calculation with all the electrons."}, "notes": ["Sites are numbered by element in the order of the structure's list, and are given only where an element's atoms differ by 0.05 e or more.", "A Bader charge is not an oxidation state: in a salt it's usually smaller, and in an alloy it also counts how the atoms share the space.", "Our own script averages the atoms' charges, and gives any maximum of the density on a bond between two like atoms of a non-metal or metalloid to those atoms.", "Electrons between the atoms, as in an electride, count as an atom's unless the density has a maximum there.", "The values leave out spin–orbit coupling.", "The remaining notes are on the crystal's structure and ground state.", "r²SCAN puts the magnetic metals Cr, Fe and Co too low in energy beside many of their compounds, so one that has been made can seem unstable, most of all where that element is among its competing phases.", "r²SCAN can give a metal moments that are too large, or that the real one lacks, and can choose the wrong order."], "values": {"mean_charges_e": {"Ta": 0.23, "Mo": -0.68, "Fe": -0.68}, "charges_of_unlike_sites_e": {"Ta1": 0.02, "Ta2": 0.33}, "mean_basin_volumes_Å3": {"Ta": 17.0, "Mo": 17.9, "Fe": 14.8}}, "structure": {"cell": {"a": 4.509, "c": 13.221}, "sites": [["Ta", "4e", 0, 0, 0.2496], ["Ta", "8g", 0, 0.5, 0.1176], ["Mo", "2a", 0, 0, 0], ["Fe", "2b", 0, 0, 0.5]], "relaxed_in": "r²SCAN", "starting_structure": "a calculated one from the Alexandria database"}, "ground_state": {"method": "r²SCAN", "program": "our DFT code", "energy_above_hull_meV_per_atom": 37, "magnetic_order": "antiferromagnetic"}, "run_times": {"this_property": ["Our DFT code, r²SCAN single point with Bader charges (16 atoms, 400 k-points, spin-polarised): 97 s on 16 vCPUs (AMD EPYC)."]}}